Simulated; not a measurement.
{"formula": "CeAsP4", "space_group": "P2_1/m", "property": "effective masses", "method": {"name": "r²SCAN without spin–orbit coupling or phonons, as the bare bands' conductivity masses, averaged over each edge's carriers at 300 K", "program": "The DFT code and BoltzTraP2 26.3.1", "known_error": "Our tests don't cover masses that fail their checks, or that are from a gap under 0.1 eV."}, "notes": ["Carrier masses, by BoltzTraP2 on the DFT code's bands in r²SCAN without spin–orbit coupling, whose gap is 0.08 eV. They are averaged over the carriers in all of a band edge's valleys at 300 K, with one relaxation time. Below, k is in the reciprocal axes of the conventional cell. The figures in these notes are only a guide, and aren't given as values.", "Values are capped at 50 mₑ. A heavier mass is only rough, and the interpolation's noise can make it far too light.", "The remaining notes are on the crystal's structure and ground state.", "r²SCAN leaves the 4f electron of trivalent Ce at the Fermi level, which can make an insulator a metal. A partly filled 4f shell has several states in r²SCAN, and a calculation can end in one that is up to 0.1 eV per atom above the lowest.", "In our tests on intermetallic compounds and pnictides of trivalent Ce, HSE06 closed so narrow a gap in about half, and widened it in most others. So the gap in r²SCAN can be too wide as well as too narrow, and the crystal may be a metal.", "r²SCAN can choose the wrong magnetic order, or give one to a crystal that really has none."], "caution": "Some of these results are doubtful; see the notes after them.", "values": {"electron_mass_mₑ": null, "hole_mass_mₑ": null}, "structure": {"cell": {"a": 5.084, "b": 9.803, "c": 5.552, "beta": 102.43}, "sites": [["Ce", "2e", -0.0073, 0.25, 0.3522], ["As", "2e", 0.285, 0.25, 0.9084], ["P", "4f", 0.2949, 0.5273, 0.3994], ["P", "4f", 0.3788, 0.5847, 0.0482]], "relaxed_in": "r²SCAN", "starting_structure": "a calculated one, made by putting other elements into a structure from the Materials Project or the Crystallography Open Database and relaxing it with the learned potential PET-OMat"}, "ground_state": {"method": "r²SCAN", "program": "dft", "energy_above_hull_meV_per_atom": 6, "magnetic_order": "ferromagnetic", "kind_of_order_is_decided_in_this_method": false}, "notes_on_the_results": {"notes": ["Electrons, whose edge lies at the zone-boundary point k = (0, 0, 0.5): 0.37 mₑ at 18° from [101], 0.62 at 13° from [10−1] and 1.03 along b, with a harmonic mean of 0.56. Their density-of-states mass, that of one band with both spins which would hold as many carriers as all their valleys do, is 0.55 mₑ. At the edge's own wavevector, the next band of its spin lies 0.73 eV higher. Among the states within 0.1 eV of the edge, that vertical distance falls to about 0.59 eV. The other spin's edge lies about 0.02 eV higher.", "Holes, whose edge lies at the zone-boundary point k = (0.5, 0, −0.5): 10.0 mₑ at 13° from [10−1], 15.8 along b and 72 at 8° from [101], with a harmonic mean of 17.0. Their density-of-states mass, that of one band with both spins which would hold as many carriers as all their valleys do, is 8.86 mₑ. At the edge's own wavevector, the next band of its spin lies 0.09 eV lower. Among the states within 0.1 eV of the edge, that vertical distance falls to zero. The other spin's edge lies about 0.17 eV lower.", "With a gap under 0.1 eV the masses are unsure, since a slight error in the levels could close it, or change a light mass greatly.", "The remaining notes are on the crystal's structure and ground state.", "The magnetic order is undecided, since the lowest states are too close to rank with confidence."]}, "run_times": {"this_property": ["r²SCAN single point with band energies, 8 runs (12 atoms, 384 k-points, spin-polarised): from 2.3 min (bands at 95 k-points) to 7.6 min (bands at 62 k-points) on 16 vCPUs (Intel Xeon), summing to 32 min.", "BoltzTraP2, band interpolation and Boltzmann transport (12 atoms, 9 bands, 659 irreducible k-points): 37 s on 4 vCPUs (AMD EPYC).", "Together these used 8.6 vCPU-hours."]}}